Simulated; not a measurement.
{"formula": "FeF3", "space_group": "R-3", "property": "refractive index and optical absorption", "method": {"name": "r²SCAN+U+rVV10 by independent particles, moved to HSE06's gap, without excitons, local fields, phonons or spin–orbit coupling", "program": "dft", "known_error": "We have no test on magnets, and in our tests on 54 other crystals with direct gaps over 1.2 eV, it missed the refractive index measured below the gap by 3% on average."}, "notes": ["In a magnet one shift for all transitions is crude, and those within an ion's own shell, which colour many such crystals, are missing. Local fields would lower the index and the absorption most for light polarised perpendicular to its layers. In our tests on four layered semiconductors, that index less the one within the layers was 0.2 to 0.6 too high, so a large birefringence may be half the real one, and a small one many times too small or of the wrong sign.", "The onsets share the error of HSE06's gap. In our tests on 44 magnetic insulators of 3d metals, HSE06 missed the measured gap, mostly an edge of absorption, by 0.7 eV on average, and was usually too wide.", "Coordinates of k are in the reciprocal axes of the conventional cell.", "The remaining notes are on the crystal's structure and ground state.", "In our tests on five chlorides and bromides, the gap in r²SCAN with a U was up to 1.5 eV too narrow. We have tested no fluoride, whose gap may be several eV too narrow.", "r²SCAN+U+rVV10 can choose the wrong magnetic order, or give one to a crystal that really has none."], "structure": {"cell": {"a": 5.261, "c": 13.328}, "sites": [["Fe", "6c", 0, 0, 0.1681], ["F", "18f", 0.0015, 0.3775, 0.5773]], "relaxed_in": "r²SCAN+U+rVV10 (U = 2.5 eV on Fe)", "starting_structure": "a calculated one from the Open Quantum Materials Database"}, "values": {"refractive_index_at_long_wavelengths": 1.55, "electronic_permittivity": 2.39, "refractive_index_at_589_nm": 1.57, "refractive_index_at_589_nm_by_polarisation": {"across c": 1.59, "along c": 1.51}, "birefringence_at_long_wavelengths": 0.073, "birefringence_at_589_nm": 0.079, "abbe_number": 36, "onset_of_direct_absorption_at_1_per_μm_eV": 5.18, "onset_above_band_gap_eV": 0.01, "onset_of_direct_absorption_at_10_per_μm_eV": 5.26, "direct_absorption_at_589_nm_per_μm": 0, "efficiency_of_an_ideal_solar_cell_0.5_μm_thick_by_direct_absorption_percent": 0.0}, "measured": ["Measured on FeF3 (rhombohedral, R-3c): refractive index 1.54 (single crystal, at 525 nm).", "Measured on FeF3 (R-3c): refractive index 1.541 (at 589 nm, in the basal plane).", "Measured on FeF3 (R-3c): refractive index 1.552 (at 589 nm, along c)."], "ground_state": {"method": "r²SCAN+U+rVV10", "program": "dft", "energy_above_hull_meV_per_atom": 124, "magnetic_order": "antiferromagnetic"}, "notes_on_the_results": {"notes": ["Every transition is moved up by 1.34 eV, which makes the least direct gap 5.18 eV, as in HSE06. That is also its band gap, to within 0.02 eV.", "The transition across r²SCAN+U+rVV10's least direct gap, at a point near k = (0, 0, 0.49), is weak: its Kane energy 2|p|²/m is 0.07 eV, as a mean over polarisations (0.10 across c and 0.00 along c). No transition at that point up to 3.0 eV higher has a mean Kane energy of 1 eV. But absorption is strong just above that gap, so the transition across the least direct gap doesn't describe the edge.", "The polarisations' onsets lie close together: their spread, from where one reaches 1 per μm to where all do, is 0.07 eV.", "Up to 12 eV, the mean ε₂, smoothed by 0.1 eV, has 6 peaks, of which the lowest in energy and the most prominent are 1.2 at 5.4 eV, 3.0 at 6.5 eV, 2.6 at 8.4 eV and 2.6 at 8.9 eV.", "The remaining notes are on the crystal's structure and ground state.", "The crystal lies 124 meV per atom above another structure of this formula, a measured one (COD 1000476) in space group R-3c."]}, "run_times": {"this_property": ["HSE06 single point with band energies (8 atoms, 4×4×4 k-mesh, bands at 1 k-point, spin-polarised): 17 s on 16 vCPUs (Intel Xeon).", "r²SCAN+U+rVV10 single point with independent-particle optics (8 atoms, 7×7×7 k-mesh, 71 bands, k·p interpolation between the k-points, spin-polarised): 43 s on 16 vCPUs (Intel Xeon).", "r²SCAN+U+rVV10 single point with independent-particle optics (8 atoms, 7×7×7 k-mesh, 1 k-point for the optics, 25 empty bands, spin-polarised): 24 s on 16 vCPUs (Intel Xeon).", "Together these used 22 vCPU-minutes."]}}